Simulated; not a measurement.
{"formula": "TlCrSnCl6", "space_group": "P312", "property": "effective masses", "method": {"name": "r²SCAN+U+rVV10 without spin–orbit coupling or phonons, as the bare bands' conductivity masses, averaged over each edge's carriers at 300 K", "program": "The DFT code and BoltzTraP2 26.3.1"}, "notes": ["A carrier's mass is the harmonic mean over directions.", "The distance to the next band is the least at one k-point, among the states within 0.1 eV of the edge.", "The masses are averaged over magnetic domains.", "Spin–orbit coupling on its heavy atoms can change the masses markedly.", "The moments are held in their order, which a real crystal may have lost at 300 K. Another order, even of nearly the same energy, can halve or double a heavy mass.", "These masses can depend strongly on the U, and with the same U two codes differed by a quarter in one of our tests. Real carriers in such a crystal may hop as small polarons, which are left out.", "The remaining notes are on the crystal's structure and ground state.", "In our tests on five chlorides and bromides, the gap in r²SCAN with a U was up to 1.5 eV too narrow.", "r²SCAN+U+rVV10 can choose the wrong magnetic order, or give one to a crystal that really has none."], "caution": "Some of these results are doubtful; see the notes after them.", "values": {"electron_mass_mₑ": 4.3, "electron_masses_by_direction_mₑ": {"in the ab plane": 4.4, "along c": 4.0}, "electron_density_of_states_mass_mₑ": 5.4, "effective_density_of_conduction_states_at_300_K_per_cm3": 3.2e+20, "distance_to_the_next_conduction_band_of_its_spin_eV": 0.0, "hole_mass_mₑ": 7.7, "hole_masses_by_direction_mₑ": {"in the ab plane": 7.6, "along c": 8.0}, "hole_density_of_states_mass_mₑ": 4.7, "effective_density_of_valence_states_at_300_K_per_cm3": 2.6e+20, "distance_to_the_next_valence_band_of_its_spin_eV": 0.06}, "structure": {"cell": {"a": 6.877, "c": 6.434}, "sites": [["Tl", "1a", 0, 0, 0], ["Cr", "1d", "1/3", "2/3", 0.5], ["Sn", "1f", "2/3", "1/3", 0.5], ["Cl", "6l", 0.0504, 0.3929, 0.2838]], "relaxed_in": "r²SCAN+U+rVV10 (U = 1 eV on Cr)", "starting_structure": "a calculated one from the Alexandria database"}, "ground_state": {"method": "r²SCAN+U+rVV10", "program": "dft", "energy_above_hull_meV_per_atom": 74, "magnetic_order": "antiferromagnetic"}, "notes_on_the_results": {"notes": ["The magnetic cell is twice as large as the crystal's primitive cell. That folds the bands, so the next band can be the same one, brought from another wavevector."], "on_the_method": {"known_error": "We have no test on magnets or on bands as narrow as its electrons' and holes', whose masses depend strongly on the functional and the U, and whose real carriers often hop as small polarons."}}, "run_times": {"this_property": ["r²SCAN+U+rVV10 single point with band energies, 6 runs (18 atoms, 96 k-points, spin-polarised): from 24 s (bands at 1 k-point) to 3.7 min (bands at 221 k-points) on 16 vCPUs (Intel Xeon), summing to 13 min.", "BoltzTraP2, band interpolation and Boltzmann transport (18 atoms, 8 bands, 367 irreducible k-points): 5 s on 4 vCPUs (AMD EPYC).", "Together these used 3.5 vCPU-hours."]}}